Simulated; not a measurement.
{"formula": "Cs5H2F3", "space_group": "C2/m", "property": "refractive index and optical absorption", "method": {"name": "r²SCAN+rVV10 by independent particles, moved to HSE06's gap, without excitons, local fields, phonons or spin–orbit coupling", "program": "dft", "known_error": "In our tests on 54 crystals with direct gaps over 1.2 eV, it missed the refractive index measured below the gap by 3% on average, while Abbe numbers were about a quarter too high, and absorption near the edge was often only half the measured."}, "notes": ["The onsets rest on HSE06's gap, which is too narrow in such halides, and leave out excitons, which lower a real edge and so take back part of that error. In our tests on five, that gap lay from 1.5 eV under the measured edge of absorption to 0.3 above it.", "Coordinates of k are in the reciprocal axes of the conventional cell.", "The remaining notes are on the crystal's structure and ground state.", "The gap in r²SCAN+rVV10 is typically 20 to 30% too narrow, by our tests."], "values": {"refractive_index_at_long_wavelengths": 1.6, "electronic_permittivity": 2.56, "refractive_index_at_589_nm": 1.63, "birefringence_at_long_wavelengths": 0.007, "birefringence_at_589_nm": 0.009, "abbe_number": 30, "onset_of_direct_absorption_at_1_per_μm_eV": 4.5, "onset_above_band_gap_eV": 0.21, "onset_of_direct_absorption_at_10_per_μm_eV": 4.69, "direct_absorption_at_589_nm_per_μm": 0, "efficiency_of_an_ideal_solar_cell_0.5_μm_thick_by_direct_absorption_percent": 0.0}, "structure": {"cell": {"a": 15.539, "b": 4.211, "c": 11.045, "beta": 126.08}, "sites": [["Cs", "2a", 0, 0, 0], ["Cs", "4i", 0.0935, 0, 0.4154], ["Cs", "4i", 0.299, 0, 0.1941], ["H", "4i", 0.3327, 0, 0.7334], ["F", "2d", 0, 0.5, 0.5], ["F", "4i", 0.1135, 0, 0.8721]], "relaxed_in": "r²SCAN+rVV10", "starting_structure": "a calculated one from the Alexandria database"}, "ground_state": {"method": "r²SCAN+rVV10", "program": "dft", "energy_above_hull_meV_per_atom": 34, "magnetic_order": "none"}, "notes_on_the_results": {"notes": ["Every transition is moved up by 0.79 eV, which makes the least direct gap 4.49 eV, as in HSE06. The band gap in HSE06 is 4.29 eV, and without phonons nothing is absorbed between the two.", "The transition across r²SCAN+rVV10's least direct gap, at the zone-boundary point k = (1, 0, 0), is weak: its Kane energy 2|p|²/m is 0.45 eV, as a mean over polarisations. No transition at that point up to 3.0 eV higher has a mean Kane energy of 1 eV.", "Some polarisation reaches 1 per μm at 4.49 eV, and at 4.65 eV all of them do, a spread of 0.17 eV. The first polarisation lies nearly perpendicular to the bc plane and the last at 27° from a, 69° apart.", "Up to 11 eV, the mean ε₂, smoothed by 0.1 eV, has peaks of 1.4 at 5.2 eV, 1.3 at 6.9 eV, 1.6 at 7.9 eV and 1.2 at 10.5 eV."]}, "run_times": {"this_property": ["HSE06 single point with band energies (10 atoms, 24 k-points, bands at 2 k-points): 17 s on 16 vCPUs (Intel Xeon).", "r²SCAN+rVV10 single point with independent-particle optics (10 atoms, 81 k-points, 86 bands, k·p interpolation between the k-points): 50 s on 4 vCPUs (Intel Xeon).", "r²SCAN+rVV10 single point with independent-particle optics (10 atoms, 81 k-points, 1 k-point for the optics, 26 empty bands): 37 s on 4 vCPUs (Intel Xeon).", "Together these used 10 vCPU-minutes."]}}